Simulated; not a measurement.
{"formula": "Ba8PtGa2", "space_group": "C2/m", "property": "Bader charges", "method": {"name": "r²SCAN, with Bader's analysis of the density", "program": "our DFT code", "known_error": "In our tests on over 100 crystals, our DFT code's and VASP's mean charges of an element differed by 0.01 e in the median, and by about 0.3 e at most, in perchlorates, where our DFT code's match a calculation with all the electrons."}, "notes": ["Sites are numbered by element in the order of the structure's list, and are given only where an element's atoms differ by 0.05 e or more.", "A Bader charge is not an oxidation state: in a salt it's usually smaller, and in an alloy it also counts how the atoms share the space.", "Our own script averages the atoms' charges, and gives any maximum of the density on a bond between two like atoms of a non-metal or metalloid to those atoms.", "Electrons between the atoms, as in an electride, count as an atom's unless the density has a maximum there.", "The values leave out spin–orbit coupling."], "caution": "The crystal's structure or ground state is in some doubt; see the notes after the results.", "values": {"mean_charges_e": {"Ba": 0.79, "Pt": -2.24, "Ga": -2.05}, "charges_of_unlike_sites_e": {"Ba1": 0.74, "Ba2": 0.9, "Ba3": 0.77, "Ba4": 0.75}, "mean_basin_volumes_Å3": {"Ba": 38.1, "Pt": 50.7, "Ga": 52.1}}, "structure": {"cell": {"a": 21.134, "b": 5.633, "c": 7.937, "beta": 103.24}, "sites": [["Ba", "4i", 0.0916, 0, 0.4171], ["Ba", "4i", 0.1575, 0, 0.9638], ["Ba", "4i", 0.2826, 0, 0.6868], ["Ba", "4i", 0.4642, 0, 0.1917], ["Pt", "2a", 0, 0, 0], ["Ga", "4i", 0.3127, 0, 0.2808]], "relaxed_in": "r²SCAN", "starting_structure": "a calculated one from the Alexandria database"}, "ground_state": {"method": "r²SCAN", "program": "our DFT code", "energy_above_hull_meV_per_atom": 62, "magnetic_order": "antiferromagnetic"}, "notes_on_the_results": {"notes": ["The remaining notes are on the crystal's structure and ground state.", "Only some starts reach its moments, and DFT often gives such a metal moments that the real one lacks, so this one's may not be real."]}, "run_times": {"this_property": ["Our DFT code, r²SCAN single point with Bader charges (22 atoms, 120 k-points, spin-polarised): 13 min on 16 vCPUs (Intel Xeon)."]}}